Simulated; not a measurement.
{"formula": "C12H14CuN4O5", "space_group": "C2", "property": "lattice thermal conductivity", "of": {"temperature_K": 600}, "method": {"name": "the phonons' Boltzmann equation with three-phonon, four-phonon and isotope scattering but none by spins, and wave-like tunnelling between branches, on forces from r²SCAN+rVV10", "program": "The DFT code, phono3py 4.13 and FourPhonon 1.3, with our own scripts for the force constants", "known_error": "In our tests near 300 K, some in PBEsol, crystals that were too anharmonic for this method or had imaginary modes came out at 0.3 to 4 times the measured value."}, "notes": ["The forces are those of the antiferromagnetic state that was calculated, at 0 K. Heat that the spins carry is left out, and so is their scattering of phonons. That scattering would lower the lattice's part, above all where the spins are disordered. In our test at 300 K, MnF₂, MnO and MnTe, and NiO and Fe₂O₃ with a U, came out at 0.7 to 1.4 times their measured conductivities, but Cr₂O₃ at 3.4 times.", "An element's sites are numbered in the order in which the structure lists them.", "Wavevectors q are in the reciprocal axes of the conventional cell.", "The remaining notes are on the crystal's structure and ground state.", "r²SCAN binds monovalent Cu in oxides too weakly against divalent Cu and the metal, by about 0.1 eV for each Cu atom in our test against measurement. So it makes Cu₂O unstable against CuO and Cu, though the real one is stable.", "Without a U, the gap in r²SCAN+rVV10 of a compound with moments on an open d shell can be several times too narrow.", "r²SCAN+rVV10 can choose the wrong magnetic order, or give one to a crystal that really has none."], "caution": "Some of these results are doubtful; see the notes after them.", "structure": {"cell": {"a": 16.596, "b": 6.108, "c": 6.791, "beta": 107.47}, "sites": [["Cu", "2a", 0, 0.0114, 0], ["C", "4c", 0.0052, 0.8362, 0.3897], ["C", "4c", 0.1588, 0.7835, 0.0741], ["C", "4c", 0.1732, 0.1149, 0.2432], ["C", "4c", 0.2029, 0.3912, 0.7129], ["C", "4c", 0.2416, 0.5832, 0.6679], ["C", "4c", 0.2432, 0.7377, 0.156], ["O", "2a", 0, 0.3767, 0], ["O", "4c", 0.0122, 0.012, 0.7129], ["O", "4c", 0.0286, 0.6616, 0.3305], ["N", "4c", 0.1197, 0.3572, 0.6368], ["N", "4c", 0.1228, 0.9699, 0.1138], ["H", "4c", 0.0082, 0.4734, 0.1185], ["H", "4c", 0.0826, 0.4661, 0.5364], ["H", "4c", 0.0916, 0.2222, 0.673], ["H", "4c", 0.1171, 0.6672, 0.972], ["H", "4c", 0.1427, 0.2625, 0.2731], ["H", "4c", 0.2042, 0.7073, 0.5667], ["H", "4c", 0.2319, 0.0846, 0.8814]], "relaxed_in": "r²SCAN+rVV10", "starting_structure": "a measured one from the Crystallography Open Database"}, "values": {"conductivity_W_per_m_K": null}, "ground_state": {"method": "r²SCAN+rVV10", "program": "dft", "energy_above_hull_meV_per_atom": 169, "magnetic_order": "antiferromagnetic"}, "notes_on_the_results": {"notes": ["The conductivity isn't settled, since the calculation gives its phonons a mean width of 39.9% of their frequencies, counting none as over 100%, which is too wide for the method, whose limit is 8%. That width may be the method's error, since the crystal has stiff bonds, with phonons up to 3585 cm⁻¹, and where such bonds swing, as in a molecular ion, this method can overstate four-phonon scattering. Without four-phonon scattering, whose calculated rates are unsure once they are so high, the mean width would be 4.6%. The fitted force constants give no imaginary phonon.", "Much of the heat would pass by tunnelling between modes, which this method overestimates in a crystal of weakly bound layers, chains or molecules. The solution itself came to 2.29 W/(m K), as a mean over directions. That and the figures below may be far off, and count as no values. In our tests, crystals that were too anharmonic mostly came out at 0.4 to 0.9 times their measured conductivities, but CuI at 4 times. The force constants were fitted to the forces in 70 randomly displaced supercells, with Born charges found by perturbation theory with PBEsol+U, on the crystal as relaxed in that, with a U of 7 eV on Cu.", "By direction, the solution came to 2.00 W/(m K) along a, 3.07 along b and 1.52 along c, and its principal values are 1.36, 2.45 and 3.07. The lowest lies 23° from c. The lowest isn't settled, since much of it is tunnelling between modes, which this method overestimates across weakly bound layers or chains. The middle principal value, 2.45, may be too high, since 96% of it is tunnelling between modes, which this method overestimates across weakly bound chains or molecules.", "The heat capacity is 2.90 MJ/(m³ K). In displacements as large as classical thermal motion's, the cubic forces are 19% of the harmonic ones. The strongest bonds set that figure, which says little of a loosely held atom. Over all the modes, most of which carry little heat, the phonons' widths are on average 39.9% of their frequencies, and would be 4.6% without four-phonon scattering. Four-phonon collisions make 70% of the scattering of those that carry the heat.", "Half of the heat is carried by phonons below 53 cm⁻¹, and nine tenths below 230, in a spectrum that reaches 3585 and whose widest gap runs from 1701 to 3167. Half is carried by free paths of over 0.81 nm, in modes that hold 0.44% of the heat capacity. Half is carried by phonons that are faster than 2.1 km/s, and half by those that live longer than 0.41 ps. These medians follow whichever modes still carry the heat, so more scattering can raise them.", "By frequency, in steps of 50 cm⁻¹ from zero, the shares of the heat are 48, 25, 4, 7, 9 and 4%, with 2% above 300. By branch, counted from the lowest at each wavevector, the first 6 carry 18, 26, 22, 2, 2 and 2%, and the other 102 together 27%.", "These are the 8 modes with the largest shares of the heat on this mesh of 150 wavevectors, each with its number of equivalent wavevectors, its frequency, speed and lifetime, and their joint share: branch 3 at q = (0, 0, 1/5), ×2, 55 cm⁻¹, 4.2 km/s, 0.88 ps, 6.6%; branch 2 at q = (1/3, 0, −1/5), ×2, 26 cm⁻¹, 2.7 km/s, 2.1 ps, 6.2%; branch 2 at q = (1/3, 1/5, 0), ×4, 29 cm⁻¹, 2.1 km/s, 1.3 ps, 4.7%; branch 3 at q = (1/3, 0, −1/5), ×2, 56 cm⁻¹, 4.4 km/s, 0.45 ps, 3.6%; branch 2 at q = (1/3, 0, 0), ×2, 15 cm⁻¹, 2.2 km/s, 2.7 ps, 3.5%; branch 3 at q = (0, 1/5, 0), ×2, 42 cm⁻¹, 3.2 km/s, 0.67 ps, 3.5%; branch 1 at q = (0, 0, 1/5), ×2, 24 cm⁻¹, 2.4 km/s, 1.3 ps, 3.0%; branch 1 at q = (1/3, 0, 1/5), ×2, 32 cm⁻¹, 2.1 km/s, 1.9 ps, 2.6%. The modes nearest Γ also stand for the longer waves that the mesh misses, so their shares, and those of the lowest frequencies, depend on the mesh. The four-phonon rates are sampled at random, so the lifetime and share of a mode that is scattered mostly that way can be far off.", "It would be 16% higher without four-phonon scattering, the same with one isotope of each element, and the same by relaxation times, which treat every collision as resisting the flow. Tunnelling between modes gives 97% of it, or 2.2 W/(m K), which is left out of the shares of the heat above. In grains of 100 nm, whose walls scatter every phonon, it is 2.29 W/(m K), or 100% as much. That includes 2.2 W/(m K) of tunnelling, which was calculated again with the walls' scattering added to the modes' widths. Of the heat in those grains, tunnelling aside, half is carried below 55 cm⁻¹ and nine tenths below 230, and the lowest three branches carry 66%. Tunnelling isn't calculated again for the mean values without four-phonon scattering and with one isotope of each element, but is held at 2.2 W/(m K).", "By the fitted force constants, the lowest optical mode at Γ is 77 cm⁻¹, with 50% of its kinetic energy on O (24% on O3 and 24% on O1), 33% on C and 12% on N; and the lowest mode of the waves that double the cell, at the zone-boundary point q = (1, 0, 0), is 32 cm⁻¹, moving the atoms mostly along c, with 31% of its kinetic energy on O (14% on O2 and 12% on O3), 28% on Cu, 21% on C and 16% on N. Under 40 cm⁻¹ the fit can be off by tens of cm⁻¹, and can hide a weak instability. A mode can be low because its atoms are heavy, so these shares needn't show which atom is held most loosely.", "At 600 K its phonons are strongly damped. Heat then also shifts their frequencies, which is left out, and can change the value by a third or more. The widths and the four-phonon share may be too high, and the conductivity too low, since the crystal has stiff bonds, with phonons up to 3585 cm⁻¹, and where such bonds swing, as in a molecular ion, this method can overstate four-phonon scattering. Hydrogen's zero-point motion is large, and its effect on the force constants is left out. In our test, r²SCAN gave LiH 1.5 times its measured conductivity, and NaH 3 times a pressed pellet's.", "In its harmonic spectrum, by frozen waves, a mode at Γ or on the zone's boundary is too soft, beside the calculation's noise, to be sure of its frequency or that it's real."]}, "run_times": {"this_property": ["Drawing of randomly displaced supercells: 16 s on 4 vCPUs (AMD EPYC).", "r²SCAN+rVV10 single point, 74 runs (spin-polarised): from 24 s (216 atoms, 4 k-points) to 3.3 min (360 atoms, 2×2×2 k-mesh) on 16 vCPUs (AMD EPYC), summing to 91 min.", "PBEsol+U single point, 2 runs (72 atoms, 25 k-points, spin-polarised): 20 to 30 s each on 16 vCPUs (AMD EPYC).", "PBEsol+U search for the lowest filling of the orbitals (72 atoms, 9 k-points, spin-polarised, light settings): 20 s on 16 vCPUs (AMD EPYC).", "PBEsol+U relaxation, 2 runs (72 atoms, spin-polarised): 81 s (72 k-points, 2 steps) and 3.3 min (25 k-points, 11 steps) on 16 vCPUs (AMD EPYC).", "PBEsol+U single point with band energies, 2 runs (72 atoms, 72 k-points, spin-polarised): 97 s (bands at 41 k-points) and 2.1 min (bands at 56 k-points) on 16 vCPUs (AMD EPYC).", "PBEsol+U DFPT permittivity and Born charges with their ground state (72 atoms, 36 k-points, further k-points of its own for the field's response, spin-polarised): 3.1 min on 16 vCPUs (AMD EPYC).", "phono3py and FourPhonon, phonon Boltzmann transport with three-phonon scattering and randomly sampled four-phonon processes, after a fit of force constants to given forces (36 atoms, 150 three-phonon q-points): 28 min on 32 vCPUs (AMD EPYC).", "Together these used 43 vCPU-hours."]}}